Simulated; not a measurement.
{"formula": "KMgNiAtO6", "space_group": "P312", "property": "orbital make-up of the electronic states", "method": {"name": "r²SCAN+U (U = 2.4 eV on Ni), with Löwdin's projections of the states", "program": "our DFT code", "known_error": "In our tests on eleven compounds of Cr to Ni, VASP's U, which acts on other orbitals than our DFT code's, gave the d states 1 to 9 points more of the valence edge, in one made the lowest empty state another band's, and moved the d states' centre up by up to 0.4 eV and the anion's p down by up to 0.6 in the five where those were compared, while another choice of orbitals often changes a share by 10 to 60% of itself."}, "notes": ["Our DFT code projects the states on free atoms' orbitals, made orthogonal by Löwdin's method, and our own script averages over energy, so counts and shares are approximate.", "A shell's centre is the mean energy of the middle 80% of its filled states, over all its element's atoms, and its marks are the means around their 10% and 90% points. Its count includes its share of the bonds, so a formally empty shell has one too.", "What a shell has below the lowest energy that is counted, as in the 2s bands of N, O and F, is left out, so its count can be short.", "Energies are from the valence-band top, and states are counted down to −12 eV, or −17 for K 3p. A shell may have gaps between its marks, so its centre is a mean and needn't be a level. Weight in a distant band can pull a mark far out, and the centre too.", "The U lowers the filled states of the shell that it acts on and raises the empty ones, so these figures depend on its size.", "The shares of the highest filled and the lowest empty state are means over any states that are degenerate with them. Those within 0.3 eV can differ, since a flatter band nearby can outweigh that state.", "The rest of the states lies in shells that aren't named, such as most elements' outer s, or in no orbital, as between the atoms. Most metals' empty p shells aren't projected on, so their neighbours' counts and shares take in part of that weight.", "These states are calculated without spin–orbit coupling, which would split At 6p.", "The remaining notes are on the crystal's structure and ground state.", "Nearly all the compounds of At from which the hull is built are copies of like elements' compounds, so a missing competing phase is likelier than usual.", "Spin–orbit coupling, left out unless a result names it, is strong in At. In our r²SCAN tests it raised four astatides' formation energies by 0.2 eV per At atom, lowered KAtF₄'s by as much, and narrowed the astatides' gaps by up to 0.9 eV.", "In our tests on oxides of divalent Mn or Ni, the gap in r²SCAN with a U was mostly too narrow, by up to 1.8 eV.", "r²SCAN+U can choose the wrong magnetic order, or give one to a crystal that really has none."], "structure": {"cell": {"a": 5.311, "c": 6.522}, "sites": [["K", "1a", 0, 0, 0], ["Mg", "1b", 0, 0, 0.5], ["Ni", "1d", "1/3", "2/3", 0.5], ["At", "1f", "2/3", "1/3", 0.5], ["O", "6l", 0.3454, 0.0119, 0.6622]], "relaxed_in": "r²SCAN+U (U = 2.4 eV on Ni)", "starting_structure": "a guess, made by putting other elements into another crystal's structure, with its cell estimated from like compounds, by learned potentials and a fit to DFT's volumes"}, "values": {"filled_shells": {"K 3p": {"electrons_per_atom": 6.0, "centre_eV": -11.67, "lower_mark_eV": -11.7, "upper_mark_eV": -11.6}, "Ni 3d": {"electrons_per_atom": 8.2, "centre_eV": -2.36, "lower_mark_eV": -4.7, "upper_mark_eV": -0.6}, "At 6p": {"electrons_per_atom": 1.6, "centre_eV": -5.67, "lower_mark_eV": -6.0, "upper_mark_eV": -4.2}, "O 2p": {"electrons_per_atom": 5.0, "centre_eV": -2.34, "lower_mark_eV": -5.2, "upper_mark_eV": -0.7}}, "shares_within_0.3_eV_of_the_valence_band_top_percent": {"O 2p": 75, "Ni 3d": 22, "At 6p": 1, "the rest": 2}, "shares_within_0.3_eV_of_the_conduction_band_bottom_percent": {"O 2p": 68, "Ni 3d": 2, "the rest": 30}, "shares_of_the_highest_filled_state_percent": {"O 2p": 74, "Ni 3d": 23, "the rest": 2}, "shares_of_the_lowest_empty_state_percent": {"O 2p": 62, "Ni 3d": 3, "the rest": 35}}, "ground_state": {"method": "r²SCAN+U", "program": "our DFT code", "energy_above_hull_meV_per_atom": 84, "magnetic_order": "antiferromagnetic"}, "notes_on_the_results": {"notes": ["The highest energy at which K 3p holds most of the states is −11.51 eV, and the next band begins 5.45 eV above that."]}, "run_times": {"this_property": ["Our DFT code, r²SCAN+U single point with density of states (20 atoms, 6×6×6 k-mesh, 12×12×12 k-mesh for the density of states, spin-polarised): 7.3 min on 16 vCPUs (Intel Xeon)."]}}